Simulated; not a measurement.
{"formula": "CuP2", "space_group": "P2_1/c", "property": "quasiparticle band gap", "method": {"name": "G₀W₀ from r²SCAN with the DFT code's correction for the incomplete basis, without phonons or spin–orbit coupling, but for the values that name the coupling", "program": "The DFT code, with the basis correction from", "known_error": "In our tests on 40 compounds of Cu, G₀W₀ from r²SCAN with the basis correction and the self-energy's diagonal alone missed 26 measured band gaps by 0.3 eV on average (by 14% in the median) and by 0.8 at worst, and was too wide in 6 and too narrow in 20. It lay from 0.19 eV below to 0.78 eV above the 14 measured optical gaps, which excitons can lower, and differed from them by 7% in the median. Spin–orbit coupling was included in those tests."}, "notes": ["For the gap with spin–orbit coupling, each band edge is moved as the coupling moves it in r²SCAN.", "Coordinates of k are in the reciprocal axes of the conventional cell."], "values": {"band_gap_eV": 1.44, "gap_type": "indirect, but nearly direct", "valence_top_at": "near k = (0.02, 0, −0.23)", "conduction_bottom_at": "near k = (0.07, 0, 0.19)", "least_direct_gap_eV": 1.46, "least_direct_gap_at": "near k = (0, 0, 0.19)", "numerical_error_eV": 0.25, "quasiparticle_weight_at_valence_top": 0.75, "quasiparticle_weight_at_conduction_bottom": 0.76, "gap_between_the_same_states_in_r²SCAN_eV": 1.0, "gap_between_the_same_states_with_bare_exchange_eV": 6.8, "band_gap_with_spin_orbit_eV": 1.44, "least_direct_gap_with_spin_orbit_eV": 1.46}, "structure": {"cell": {"a": 5.769, "b": 4.793, "c": 7.506, "beta": 112.53}, "sites": [["Cu", "4e", 0.1459, 0.0398, 0.42], ["P", "4e", 0.2448, 0.7202, 0.6996], ["P", "4e", 0.4072, 0.1164, 0.0807]], "relaxed_in": "r²SCAN", "starting_structure": "a measured one from the Crystallography Open Database"}, "measured": ["The measured band gap is 1.55 eV, at room temperature, by optical absorption, on a single crystal, taken here to be of the form with space group P2_1/c (Wold, Report AD-A067595, 1979).", "A measured gap includes the effects of vibrations and of spin–orbit coupling, which usually narrow it, and an optical one is lower again by the exciton's binding. Where the gap is indirect, a value that isn't said to be direct or indirect may be the lowest direct gap."], "ground_state": {"method": "r²SCAN", "program": "dft", "energy_above_hull_meV_per_atom": 0, "band_gap_eV": 1.0, "magnetic_order": "none"}, "notes_on_the_results": {"notes": ["At their nearest, the two edges' k-points lie 0.10 Å⁻¹ apart.", "Other k-points, in another valley or along a flat band, lie so near an edge in energy that whether the gap is direct is too close to tell. Taken at face value, the valence band is about as high at a point near k = (0.07, 0.36, −0.04) as at a point near k = (0.02, 0, −0.23).", "On 64 k-points, with the screening and the empty bands cut off at 100 eV, G₀W₀'s gap is an unconverged 1.27 eV between the final edge states. Extrapolating the mesh, from 32 and 64 points, changes that by 0.00 eV. The DFT code's own correction for the incomplete basis, taken from two further runs on that finer mesh, one without it and one with it and with the program's own choice of bands and screening cutoff, changes it by +0.17 eV. An edge lies between the mesh's points, where the correction is interpolated. The numerical error is about ±0.25 eV, mostly from the basis. The basis's share of that error isn't measured for this crystal, but is taken as 40% of the correction, and at least 0.25 eV.", "The compact d levels of Cu converge very slowly with the basis in GW, so where they form a band edge, the gap rests on the DFT code's correction for that basis, and may be off by a few tenths of an eV.", "Spin–orbit coupling changes r²SCAN's gap by under 0.02 eV.", "As is usual, this G₀W₀ takes only the self-energy's diagonal, and linearises the quasiparticle equation. The weights Z are from the runs without the basis correction.", "The DFT code gives the quasiparticle levels and their correction for the basis, and our own scripts extrapolate them in k-points and interpolate them onto a denser mesh of k-points."]}, "run_times": {"this_property": ["G₀W₀@r²SCAN quasiparticle energies with their ground state, 2 runs (12 atoms, 493 bands, 100 eV screening cutoff): 18 s (32 k-points) and 64 s (64 k-points) on 16 vCPUs.", "r²SCAN single point with band energies, 2 runs (12 atoms, 48 k-points): 8 s (bands at 5 k-points) and 9 s (bands at 22 k-points) on 4 vCPUs (AMD EPYC).", "G₀W₀@r²SCAN quasiparticle energies without the basis correction, with their ground state (12 atoms, 64 k-points, 493 bands, 100 eV screening cutoff): 6.4 min on 4 vCPUs (Intel Xeon).", "G₀W₀@r²SCAN quasiparticle energies with the basis correction, with their ground state (12 atoms, 64 k-points, 322 bands, 100 eV screening cutoff): 6.3 min on 4 vCPUs (Intel Xeon).", "r²SCAN+SOC single point with band energies (12 atoms, 48 k-points, with a search for the band edges over many further k-points): 23 s on 16 vCPUs (Intel Xeon).", "Together these used 80 vCPU-minutes."]}}